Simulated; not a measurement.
{"material": "amorphous Ti₀.₉Sn₀.₁O₁.₇₁N₀.₁₉ on GaN", "family": "amorphous insulators on GaN and silicon carbide", "design": {"channel": "GaN", "host": "Ti", "guest": "Sn", "share": 0.1, "nitrogen": 0.1}, "what": "one periodic stack of amorphous Ti₀.₉Sn₀.₁O₁.₇₁N₀.₁₉ and GaN(0001), with two interfaces", "formula": "Ga120Sn4Ti35H18N128O75", "method": "Quenched from the melt with the learned potential PET-MAD, and partly relaxed in r²SCAN with the channel's inner planes held. The barriers use this stack's line-up, HSE06 edges for the channel, and dielectric-dependent PBE0 edges for the vibrating glass. The channel is two mirrored halves, whose backs are capped with hydrogen and face each other across a gap.", "check_against_measurements": {"summary": "Barriers for holes were compared with 18 photoemission values from three groups, mostly of simple oxides on GaN. A change of insulator within one group's values was 0.63 eV off, against 1.03 eV for predicting no change, but among the metal oxides alone it was hardly better than predicting no change. Barriers for electrons failed the same check (1.6 eV off, no better than no change), and oxynitrides, the interface's own dipole and the other properties are unchecked.", "properties": {"barrier for holes": {"bar": "missed, with an error in a change of 0.63 eV, where 0.5 was allowed and predicting no change gives 1.03", "least_change_taken_as_resolved": "0.65 eV"}}, "failed": {"barrier for electrons": "an error in a change of 1.63 eV, against a bar of 0.50 and 1.60 for predicting no change"}}, "known_limit": "Against 12 measured cases on GaN and SiC, ten of this method's conduction edges were within about 0.8 eV, as often high as low. MgO's was about 3 eV too low, and that of an oxide of Al and Ti 1.5 eV too high. So a change in the barrier for electrons between insulators was no better than predicting none.", "caveats": ["By our own rule, a cell is partly crystallised if its cations' strongest Bragg peak is over half a perfect crystal's. Glassy ones have 0.15 to 0.4 of it, and some lie between.", "The hybrid's gaps of these glasses can miss those of real films by about 2 eV either way. Silica's is 9.9 eV against a measured 8.9 (Afanas'ev and Stesmans, 2000), and MgO's barriers on GaN are 2.3 eV for holes and 0.1 for electrons, against a measured 1.2 and 2.8 (Supardan and colleagues, 2019)."], "against_photoemission": "This very pair wasn't compared. In the check's TiO₂ on GaN, the insulator's conduction edge over the channel's valence edge is 0.53 eV above one group's measured value, and the barrier for holes is 0.34 eV above one group's measured value. Nitrogen moves the valence edge, and this design may miss by another amount.", "quench_ps": 13.8, "partly_crystallised": false, "strongest_bragg_peak_of_the_cations": 0.337, "barriers_ev": {"electrons": 0.283, "holes": 0.384}, "r2scan_gap_at_one_k_point_ev": 1.69, "largest_force_left_ev_angstrom": 0.587, "structure_from_learned_potential": {"lattice_angstrom": [[9.567, 5.524, 0.0], [-9.567, 5.524, 0.0], [0.0, 0.0, 46.261]], "sites_fractional": [["Ga", 0.9994, 0.4992, 0.6067], ["Ga", 0.1686, 0.8342, 0.6047], ["Ga", 0.9963, 0.9983, 0.6045], ["Ga", 0.1592, 0.327, 0.6069], ["Ga", 0.3327, 0.6695, 0.605], ["Ga", 0.3279, 0.1619, 0.6066], ["Ga", 0.492, 0.4918, 0.6079], ["Ga", 0.6635, 0.8322, 0.6068], ["Ga", 0.5025, 0.0013, 0.605], ["Ga", 0.6629, 0.3326, 0.6083], ["Ga", 0.832, 0.6643, 0.6074], ["Ga", 0.8321, 0.1649, 0.6068], ["N", 0.1639, 0.6658, 0.5918], ["N", 0.3358, 0.0012, 0.5916], ["N", 0.1633, 0.1647, 0.5914], ["N", 0.3274, 0.4978, 0.5936], ["N", 0.5011, 0.8339, 0.5911], ["N", 0.496, 0.3292, 0.5927], ["N", 0.6611, 0.6621, 0.5946], ["N", 0.8294, 0.9977, 0.5921], ["N", 0.669, 0.17, 0.5929], ["N", 0.8311, 0.4973, 0.5934], ["N", 0.9981, 0.8301, 0.5923], ["N", 0.9965, 0.3308, 0.5926], ["Ga", 0.1661, 0.6664, 0.5501], ["Ga", 0.334, 0.0008, 0.55], ["Ga", 0.1667, 0.1667, 0.55], ["Ga", 0.3326, 0.4994, 0.551], ["Ga", 0.5006, 0.8337, 0.5499], ["Ga", 0.4997, 0.3326, 0.5509], ["Ga", 0.6657, 0.6659, 0.5514], ["Ga", 0.8325, 0.9998, 0.5503], ["Ga", 0.6674, 0.1679, 0.5508], ["Ga", 0.8329, 0.4993, 0.5511], ["Ga", 0.9995, 0.8325, 0.5503], ["Ga", 0.9996, 0.3328, 0.5506], ["N", 0.0, 0.5, 0.5365], ["N", 0.1667, 0.8333, 0.5365], ["N", 0.0, 0.0, 0.5365], ["N", 0.1667, 0.3333, 0.5365], ["N", 0.3333, 0.6667, 0.5365], ["N", 0.3333, 0.1667, 0.5365], ["N", 0.5, 0.5, 0.5365], ["N", 0.6667, 0.8333, 0.5365], ["N", 0.5, 0.0, 0.5365], ["N", 0.6667, 0.3333, 0.5365], ["N", 0.8333, 0.6667, 0.5365], ["N", 0.8333, 0.1667, 0.5365], ["Ga", 0.0, 0.5, 0.4942], ["Ga", 0.1667, 0.8333, 0.4942], ["Ga", 0.0, 0.0, 0.4942], ["Ga", 0.1667, 0.3333, 0.4942], ["Ga", 0.3333, 0.6667, 0.4942], ["Ga", 0.3333, 0.1667, 0.4942], ["Ga", 0.5, 0.5, 0.4942], ["Ga", 0.6667, 0.8333, 0.4942], ["Ga", 0.5, 0.0, 0.4942], ["Ga", 0.6667, 0.3333, 0.4942], ["Ga", 0.8333, 0.6667, 0.4942], ["Ga", 0.8333, 0.1667, 0.4942], ["N", 0.1667, 0.6667, 0.4804], ["N", 0.3333, 1.0, 0.4804], ["N", 0.1667, 0.1667, 0.4804], ["N", 0.3333, 0.5, 0.4804], ["N", 0.5, 0.8333, 0.4804], ["N", 0.5, 0.3333, 0.4804], ["N", 0.6667, 0.6667, 0.4804], ["N", 0.8333, 1.0, 0.4804], ["N", 0.6667, 0.1667, 0.4804], ["N", 0.8333, 0.5, 0.4804], ["N", 0.0, 0.8333, 0.4804], ["N", 1.0, 0.3333, 0.4804], ["Ga", 0.1667, 0.6667, 0.4381], ["Ga", 0.3333, 1.0, 0.4381], ["Ga", 0.1667, 0.1667, 0.4381], ["Ga", 0.3333, 0.5, 0.4381], ["Ga", 0.5, 0.8333, 0.4381], ["Ga", 0.5, 0.3333, 0.4381], ["Ga", 0.6667, 0.6667, 0.4381], ["Ga", 0.8333, 1.0, 0.4381], ["Ga", 0.6667, 0.1667, 0.4381], ["Ga", 0.8333, 0.5, 0.4381], ["Ga", 0.0, 0.8333, 0.4381], ["Ga", 1.0, 0.3333, 0.4381], ["N", 0.0, 0.5, 0.4242], ["N", 0.1667, 0.8333, 0.4242], ["N", 0.0, 0.0, 0.4242], ["N", 0.1667, 0.3333, 0.4242], ["N", 0.3333, 0.6667, 0.4242], ["N", 0.3333, 0.1667, 0.4242], ["N", 0.5, 0.5, 0.4242], ["N", 0.6667, 0.8333, 0.4242], ["N", 0.5, 0.0, 0.4242], ["N", 0.6667, 0.3333, 0.4242], ["N", 0.8333, 0.6667, 0.4242], ["N", 0.8333, 0.1667, 0.4242], ["Ga", 0.0, 0.5, 0.3819], ["Ga", 0.1667, 0.8333, 0.3819], ["Ga", 0.0, 0.0, 0.3819], ["Ga", 0.1667, 0.3333, 0.3819], ["Ga", 0.3333, 0.6667, 0.3819], ["Ga", 0.3333, 0.1667, 0.3819], ["Ga", 0.5, 0.5, 0.3819], ["Ga", 0.6667, 0.8333, 0.3819], ["Ga", 0.5, 0.0, 0.3819], ["Ga", 0.6667, 0.3333, 0.3819], ["Ga", 0.8333, 0.6667, 0.3819], ["Ga", 0.8333, 0.1667, 0.3819], ["N", 0.1667, 0.6667, 0.3681], ["N", 0.3333, 1.0, 0.3681], ["N", 0.1667, 0.1667, 0.3681], ["N", 0.3333, 0.5, 0.3681], ["N", 0.5, 0.8333, 0.3681], ["N", 0.5, 0.3333, 0.3681], ["N", 0.6667, 0.6667, 0.3681], ["N", 0.8333, 1.0, 0.3681], ["N", 0.6667, 0.1667, 0.3681], ["N", 0.8333, 0.5, 0.3681], ["N", 0.0, 0.8333, 0.3681], ["N", 1.0, 0.3333, 0.3681], ["H", 0.3333, 1.0, 0.3461], ["H", 0.1667, 0.1667, 0.3461], ["H", 0.3333, 0.5, 0.3461], ["H", 0.5, 0.8333, 0.3461], ["H", 0.6667, 0.6667, 0.3461], ["H", 0.6667, 0.1667, 0.3461], ["H", 0.8333, 0.5, 0.3461], ["H", 0.0, 0.8333, 0.3461], ["H", 1.0, 0.3333, 0.3461], ["Ga", 0.9985, 0.5072, 0.0004], ["Ga", 0.1655, 0.8397, 0.0004], ["Ga", 0.9997, 0.0042, 0.0005], ["Ga", 0.1665, 0.3378, 0.0012], ["Ga", 0.3297, 0.6684, 0.0002], ["Ga", 0.3346, 0.1697, 0.0014], ["Ga", 0.4985, 0.5046, 0.9999], ["Ga", 0.6639, 0.8358, 0.9989], ["Ga", 0.4964, 0.0016, 0.9998], ["Ga", 0.6676, 0.3405, 0.0001], ["Ga", 0.8329, 0.6723, 0.9999], ["Ga", 0.8306, 0.1719, 0.9996], ["N", 0.1663, 0.6727, 0.0143], ["N", 0.3324, 0.0018, 0.015], ["N", 0.1671, 0.1705, 0.0144], ["N", 0.3324, 0.5039, 0.0146], ["N", 0.498, 0.835, 0.0136], ["N", 0.5004, 0.3395, 0.0138], ["N", 0.6647, 0.6706, 0.0139], ["N", 0.8309, 0.004, 0.013], ["N", 0.6626, 0.1698, 0.0134], ["N", 0.8331, 0.5064, 0.015], ["N", 0.9994, 0.8381, 0.0144], ["N", 0.9982, 0.3384, 0.0135], ["Ga", 0.1669, 0.6676, 0.0561], ["Ga", 0.3333, 0.9997, 0.0564], ["Ga", 0.1669, 0.1669, 0.0563], ["Ga", 0.3337, 0.5008, 0.0563], ["Ga", 0.4999, 0.8334, 0.0557], ["Ga", 0.5005, 0.3346, 0.056], ["Ga", 0.6666, 0.6672, 0.0558], ["Ga", 0.8327, 0.0002, 0.0556], ["Ga", 0.6658, 0.167, 0.0557], ["Ga", 0.8335, 0.5011, 0.0563], ["Ga", 0.0, 0.8336, 0.0561], ["Ga", 0.9997, 0.3342, 0.0558], ["N", 0.0, 0.5, 0.07], ["N", 0.1667, 0.8333, 0.07], ["N", 0.0, 0.0, 0.07], ["N", 0.1667, 0.3333, 0.07], ["N", 0.3333, 0.6667, 0.07], ["N", 0.3333, 0.1667, 0.07], ["N", 0.5, 0.5, 0.07], ["N", 0.6667, 0.8333, 0.07], ["N", 0.5, 0.0, 0.07], ["N", 0.6667, 0.3333, 0.07], ["N", 0.8333, 0.6667, 0.07], ["N", 0.8333, 0.1667, 0.07], ["Ga", 0.0, 0.5, 0.1123], ["Ga", 0.1667, 0.8333, 0.1123], ["Ga", 0.0, 0.0, 0.1123], ["Ga", 0.1667, 0.3333, 0.1123], ["Ga", 0.3333, 0.6667, 0.1123], ["Ga", 0.3333, 0.1667, 0.1123], ["Ga", 0.5, 0.5, 0.1123], ["Ga", 0.6667, 0.8333, 0.1123], ["Ga", 0.5, 0.0, 0.1123], ["Ga", 0.6667, 0.3333, 0.1123], ["Ga", 0.8333, 0.6667, 0.1123], ["Ga", 0.8333, 0.1667, 0.1123], ["N", 0.1667, 0.6667, 0.1261], ["N", 0.3333, 1.0, 0.1261], ["N", 0.1667, 0.1667, 0.1261], ["N", 0.3333, 0.5, 0.1261], ["N", 0.5, 0.8333, 0.1261], ["N", 0.5, 0.3333, 0.1261], ["N", 0.6667, 0.6667, 0.1261], ["N", 0.8333, 1.0, 0.1261], ["N", 0.6667, 0.1667, 0.1261], ["N", 0.8333, 0.5, 0.1261], ["N", 0.0, 0.8333, 0.1261], ["N", 1.0, 0.3333, 0.1261], ["Ga", 0.1667, 0.6667, 0.1684], ["Ga", 0.3333, 1.0, 0.1684], ["Ga", 0.1667, 0.1667, 0.1684], ["Ga", 0.3333, 0.5, 0.1684], ["Ga", 0.5, 0.8333, 0.1684], ["Ga", 0.5, 0.3333, 0.1684], ["Ga", 0.6667, 0.6667, 0.1684], ["Ga", 0.8333, 1.0, 0.1684], ["Ga", 0.6667, 0.1667, 0.1684], ["Ga", 0.8333, 0.5, 0.1684], ["Ga", 0.0, 0.8333, 0.1684], ["Ga", 1.0, 0.3333, 0.1684], ["N", 0.0, 0.5, 0.1823], ["N", 0.1667, 0.8333, 0.1823], ["N", 0.0, 0.0, 0.1823], ["N", 0.1667, 0.3333, 0.1823], ["N", 0.3333, 0.6667, 0.1823], ["N", 0.3333, 0.1667, 0.1823], ["N", 0.5, 0.5, 0.1823], ["N", 0.6667, 0.8333, 0.1823], ["N", 0.5, 0.0, 0.1823], ["N", 0.6667, 0.3333, 0.1823], ["N", 0.8333, 0.6667, 0.1823], ["N", 0.8333, 0.1667, 0.1823], ["Ga", 0.0, 0.5, 0.2246], ["Ga", 0.1667, 0.8333, 0.2246], ["Ga", 0.0, 0.0, 0.2246], ["Ga", 0.1667, 0.3333, 0.2246], ["Ga", 0.3333, 0.6667, 0.2246], ["Ga", 0.3333, 0.1667, 0.2246], ["Ga", 0.5, 0.5, 0.2246], ["Ga", 0.6667, 0.8333, 0.2246], ["Ga", 0.5, 0.0, 0.2246], ["Ga", 0.6667, 0.3333, 0.2246], ["Ga", 0.8333, 0.6667, 0.2246], ["Ga", 0.8333, 0.1667, 0.2246], ["N", 0.1667, 0.6667, 0.2384], ["N", 0.3333, 1.0, 0.2384], ["N", 0.1667, 0.1667, 0.2384], ["N", 0.3333, 0.5, 0.2384], ["N", 0.5, 0.8333, 0.2384], ["N", 0.5, 0.3333, 0.2384], ["N", 0.6667, 0.6667, 0.2384], ["N", 0.8333, 1.0, 0.2384], ["N", 0.6667, 0.1667, 0.2384], ["N", 0.8333, 0.5, 0.2384], ["N", 0.0, 0.8333, 0.2384], ["N", 1.0, 0.3333, 0.2384], ["H", 0.3333, 1.0, 0.2605], ["H", 0.1667, 0.1667, 0.2605], ["H", 0.3333, 0.5, 0.2605], ["H", 0.5, 0.8333, 0.2605], ["H", 0.6667, 0.6667, 0.2605], ["H", 0.6667, 0.1667, 0.2605], ["H", 0.8333, 0.5, 0.2605], ["H", 0.0, 0.8333, 0.2605], ["H", 1.0, 0.3333, 0.2605], ["Ti", 0.6778, 0.5318, 0.8743], ["Ti", 0.0079, 0.5118, 0.8847], ["O", 0.0222, 0.8281, 0.6901], ["O", 0.6113, 0.1956, 0.7021], ["Ti", 0.7051, 0.7107, 0.9354], ["Ti", 0.3015, 0.8462, 0.7838], ["O", 0.2688, 0.2653, 0.747], ["O", 0.2649, 0.449, 0.7719], ["O", 0.1671, 0.8566, 0.9598], ["Ti", 0.8491, 0.6619, 0.6843], ["O", 0.3221, 0.4702, 0.836], ["Ti", 0.8284, 0.5063, 0.9373], ["O", 0.8084, 0.0429, 0.6988], ["O", 0.4729, 0.973, 0.9602], ["N", 0.8528, 0.3853, 0.911], ["O", 0.4848, 0.9408, 0.7972], ["O", 0.6523, 0.0656, 0.7457], ["O", 0.181, 0.3423, 0.9617], ["Ti", 0.5199, 0.8695, 0.9335], ["O", 0.7947, 0.0462, 0.7878], ["Sn", 0.977, 0.8011, 0.7716], ["O", 0.5, 0.3579, 0.8723], ["O", 0.6592, 0.6804, 0.8692], ["O", 0.2344, 0.9548, 0.796], ["O", 0.1246, 0.6867, 0.864], ["O", 0.4367, 0.435, 0.6456], ["O", 0.6957, 0.5478, 0.9146], ["O", 0.5027, 0.9105, 0.6935], ["O", 0.8279, 0.1428, 0.6474], ["Ti", 0.1205, 0.1911, 0.9349], ["O", 0.1231, 0.1146, 0.6902], ["O", 0.3265, 0.8445, 0.9169], ["O", 0.3999, 0.2557, 0.6952], ["O", 0.8357, 0.655, 0.6465], ["O", 0.2788, 0.1387, 0.6452], ["Ti", 0.0082, 0.8704, 0.9339], ["O", 0.7038, 0.3865, 0.9618], ["N", 0.833, 0.7052, 0.9598], ["O", 0.426, 0.1305, 0.9055], ["N", 0.8361, 0.8131, 0.8028], ["Ti", 0.8185, 0.1975, 0.923], ["O", 0.6979, 0.8535, 0.7507], ["O", 0.2962, 0.9544, 0.7047], ["Ti", 0.216, 0.0784, 0.8211], ["O", 0.2995, 0.6467, 0.9602], ["O", 0.1979, 0.5682, 0.7277], ["Ti", 0.8764, 0.006, 0.8196], ["O", 0.0022, 0.7056, 0.8081], ["O", 0.51, 0.6866, 0.7978], ["O", 0.236, 0.215, 0.8557], ["O", 0.8588, 0.5745, 0.8643], ["Ti", 0.3006, 0.3025, 0.6668], ["Ti", 0.0964, 0.2888, 0.8439], ["Sn", 0.4832, 0.3179, 0.7663], ["O", 0.0194, 0.0202, 0.9609], ["O", 0.3506, 0.7256, 0.6427], ["Sn", 0.2349, 0.0895, 0.7242], ["O", 0.9282, 0.5465, 0.6961], ["N", 0.8738, 0.824, 0.8316], ["O", 0.6521, 0.0158, 0.9147], ["O", 0.0286, 0.4967, 0.6452], ["Ti", 0.1176, 0.2387, 0.7755], ["O", 0.164, 0.9325, 0.8514], ["O", 0.382, 0.8449, 0.7467], ["Ti", 0.66, 0.9884, 0.6671], ["O", 0.2532, 0.6842, 0.8038], ["O", 0.6704, 0.8887, 0.8282], ["Ti", 0.0529, 0.5085, 0.6829], ["O", 0.6417, 0.3332, 0.6474], ["O", 0.4784, 0.682, 0.9183], ["O", 0.1273, 0.2778, 0.6461], ["O", 0.2019, 0.7019, 0.6857], ["O", 0.9776, 0.9746, 0.644], ["O", 0.6054, 0.5175, 0.8274], ["Ti", 0.301, 0.4751, 0.7296], ["Ti", 0.3526, 0.517, 0.9367], ["O", 0.995, 0.317, 0.6925], ["Ti", 0.2225, 0.7479, 0.7252], ["Ti", 0.8004, 0.0444, 0.7401], ["Ti", 0.3444, 0.8514, 0.6643], ["O", 0.4106, 0.1176, 0.7474], ["O", 0.4895, 0.5279, 0.9601], ["Ti", 0.6661, 0.7117, 0.8286], ["O", 0.8066, 0.6667, 0.7501], ["N", 0.1688, 0.0458, 0.917], ["Ti", 0.0062, 0.7437, 0.8443], ["O", 0.2016, 0.8725, 0.6442], ["O", 0.5182, 0.0079, 0.6449], ["O", 0.6444, 0.8313, 0.9586], ["O", 0.1514, 0.5544, 0.9119], ["O", 0.8208, 0.1925, 0.9607], ["N", 0.0716, 0.0918, 0.8041], ["O", 0.8523, 0.8448, 0.9148], ["Ti", 0.5012, 0.0427, 0.7228], ["O", 0.6727, 0.5025, 0.7001], ["O", 0.9759, 0.1878, 0.9157], ["Ti", 0.6792, 0.6903, 0.7302], ["Ti", 0.3181, 0.2121, 0.8931], ["Ti", 0.5885, 0.3331, 0.6838], ["Ti", 0.1597, 0.6827, 0.9372], ["Ti", 0.3173, 0.5636, 0.8029], ["O", 0.2685, 0.4073, 0.6941], ["Ti", 0.1102, 0.9654, 0.6641], ["O", 0.3619, 0.1562, 0.9631], ["O", 0.4834, 0.5836, 0.7318], ["O", 0.0138, 0.6993, 0.9182], ["Ti", 0.3326, 0.0269, 0.9365], ["O", 0.6565, 0.8561, 0.6464], ["O", 0.9815, 0.193, 0.7501], ["Sn", 0.3198, 0.8704, 0.868], ["O", 0.0824, 0.334, 0.8074], ["O", 0.0434, 0.3992, 0.8634], ["N", 0.3789, 0.2453, 0.8075], ["O", 0.0006, 0.553, 0.9619], ["Ti", 0.4242, 0.374, 0.8367], ["O", 0.9379, 0.1265, 0.8508], ["O", 0.1233, 0.7562, 0.7553], ["N", 0.2897, 0.3366, 0.9142], ["Ti", 0.9776, 0.1743, 0.674], ["O", 0.0635, 0.9791, 0.7489], ["O", 0.7585, 0.7627, 0.6975], ["Ti", 0.6127, 0.893, 0.7889]]}, "structure_after_r2scan": {"lattice_angstrom": [[9.567, 5.524, 0.0], [-9.567, 5.524, 0.0], [0.0, 0.0, 46.261]], "sites_fractional": [["Ga", 0.0013, 0.5003, 0.6056], ["Ga", 0.1712, 0.8348, 0.6057], ["Ga", 0.9982, 0.0003, 0.6047], ["Ga", 0.1635, 0.3293, 0.6068], ["Ga", 0.3342, 0.6697, 0.6048], ["Ga", 0.3305, 0.1638, 0.6061], ["Ga", 0.4957, 0.4941, 0.6072], ["Ga", 0.6658, 0.8336, 0.6066], ["Ga", 0.5036, 0.0008, 0.6055], ["Ga", 0.6657, 0.3336, 0.6068], ["Ga", 0.8347, 0.665, 0.6078], ["Ga", 0.8346, 0.1659, 0.6067], ["N", 0.1664, 0.6678, 0.5918], ["N", 0.3373, 0.0012, 0.592], ["N", 0.1651, 0.1661, 0.5914], ["N", 0.3304, 0.4991, 0.5934], ["N", 0.5028, 0.8345, 0.5913], ["N", 0.4982, 0.3305, 0.5924], ["N", 0.665, 0.6641, 0.5947], ["N", 0.8316, 0.9989, 0.5921], ["N", 0.6702, 0.1688, 0.593], ["N", 0.8336, 0.4995, 0.5929], ["N", 0.0013, 0.8325, 0.5931], ["N", 0.9994, 0.3314, 0.5927], ["Ga", 0.1665, 0.6671, 0.55], ["Ga", 0.3342, 0.0006, 0.5502], ["Ga", 0.1668, 0.1669, 0.55], ["Ga", 0.3327, 0.4995, 0.5508], ["Ga", 0.5008, 0.834, 0.5499], ["Ga", 0.4997, 0.3327, 0.5506], ["Ga", 0.6664, 0.6663, 0.5513], ["Ga", 0.8329, 0.0001, 0.5502], ["Ga", 0.6674, 0.1673, 0.5507], ["Ga", 0.8333, 0.5, 0.5508], ["Ga", 0.0001, 0.8328, 0.5507], ["Ga", 1.0, 0.3327, 0.5505], ["N", 0.0, 0.5, 0.5365], ["N", 0.1667, 0.8333, 0.5365], ["N", 0.0, 0.0, 0.5365], ["N", 0.1667, 0.3333, 0.5365], ["N", 0.3333, 0.6667, 0.5365], ["N", 0.3333, 0.1667, 0.5365], ["N", 0.5, 0.5, 0.5365], ["N", 0.6667, 0.8333, 0.5365], ["N", 0.5, 0.0, 0.5365], ["N", 0.6667, 0.3333, 0.5365], ["N", 0.8333, 0.6667, 0.5365], ["N", 0.8333, 0.1667, 0.5365], ["Ga", 0.0, 0.5, 0.4942], ["Ga", 0.1667, 0.8333, 0.4942], ["Ga", 0.0, 0.0, 0.4942], ["Ga", 0.1667, 0.3333, 0.4942], ["Ga", 0.3333, 0.6667, 0.4942], ["Ga", 0.3333, 0.1667, 0.4942], ["Ga", 0.5, 0.5, 0.4942], ["Ga", 0.6667, 0.8333, 0.4942], ["Ga", 0.5, 0.0, 0.4942], ["Ga", 0.6667, 0.3333, 0.4942], ["Ga", 0.8333, 0.6667, 0.4942], ["Ga", 0.8333, 0.1667, 0.4942], ["N", 0.1667, 0.6667, 0.4804], ["N", 0.3333, 1.0, 0.4804], ["N", 0.1667, 0.1667, 0.4804], ["N", 0.3333, 0.5, 0.4804], ["N", 0.5, 0.8333, 0.4804], ["N", 0.5, 0.3333, 0.4804], ["N", 0.6667, 0.6667, 0.4804], ["N", 0.8333, 1.0, 0.4804], ["N", 0.6667, 0.1667, 0.4804], ["N", 0.8333, 0.5, 0.4804], ["N", 0.0, 0.8333, 0.4804], ["N", 1.0, 0.3333, 0.4804], ["Ga", 0.1667, 0.6667, 0.4381], ["Ga", 0.3333, 1.0, 0.4381], ["Ga", 0.1667, 0.1667, 0.4381], ["Ga", 0.3333, 0.5, 0.4381], ["Ga", 0.5, 0.8333, 0.4381], ["Ga", 0.5, 0.3333, 0.4381], ["Ga", 0.6667, 0.6667, 0.4381], ["Ga", 0.8333, 1.0, 0.4381], ["Ga", 0.6667, 0.1667, 0.4381], ["Ga", 0.8333, 0.5, 0.4381], ["Ga", 0.0, 0.8333, 0.4381], ["Ga", 1.0, 0.3333, 0.4381], ["N", 0.0, 0.5, 0.4242], ["N", 0.1667, 0.8333, 0.4242], ["N", 0.0, 0.0, 0.4242], ["N", 0.1667, 0.3333, 0.4242], ["N", 0.3333, 0.6667, 0.4242], ["N", 0.3333, 0.1667, 0.4242], ["N", 0.5, 0.5, 0.4242], ["N", 0.6667, 0.8333, 0.4242], ["N", 0.5, 0.0, 0.4242], ["N", 0.6667, 0.3333, 0.4242], ["N", 0.8333, 0.6667, 0.4242], ["N", 0.8333, 0.1667, 0.4242], ["Ga", 0.0, 0.5, 0.3819], ["Ga", 0.1667, 0.8333, 0.3819], ["Ga", 0.0, 0.0, 0.3819], ["Ga", 0.1667, 0.3333, 0.3819], ["Ga", 0.3333, 0.6667, 0.3819], ["Ga", 0.3333, 0.1667, 0.3819], ["Ga", 0.5, 0.5, 0.3819], ["Ga", 0.6667, 0.8333, 0.3819], ["Ga", 0.5, 0.0, 0.3819], ["Ga", 0.6667, 0.3333, 0.3819], ["Ga", 0.8333, 0.6667, 0.3819], ["Ga", 0.8333, 0.1667, 0.3819], ["N", 0.1667, 0.6667, 0.3681], ["N", 0.3333, 1.0, 0.3681], ["N", 0.1667, 0.1667, 0.3681], ["N", 0.3333, 0.5, 0.3681], ["N", 0.5, 0.8333, 0.3681], ["N", 0.5, 0.3333, 0.3681], ["N", 0.6667, 0.6667, 0.3681], ["N", 0.8333, 1.0, 0.3681], ["N", 0.6667, 0.1667, 0.3681], ["N", 0.8333, 0.5, 0.3681], ["N", 0.0, 0.8333, 0.3681], ["N", 1.0, 0.3333, 0.3681], ["H", 0.3333, 1.0, 0.3461], ["H", 0.1667, 0.1667, 0.3461], ["H", 0.3333, 0.5, 0.3461], ["H", 0.5, 0.8333, 0.3461], ["H", 0.6667, 0.6667, 0.3461], ["H", 0.6667, 0.1667, 0.3461], ["H", 0.8333, 0.5, 0.3461], ["H", 0.0, 0.8333, 0.3461], ["H", 1.0, 0.3333, 0.3461], ["Ga", 0.9996, 0.5043, 0.0013], ["Ga", 0.1656, 0.8366, 0.9999], ["Ga", 0.0008, 0.0026, 0.0009], ["Ga", 0.1681, 0.3366, 0.0009], ["Ga", 0.3311, 0.6666, 0.0002], ["Ga", 0.3352, 0.1671, 0.0014], ["Ga", 0.4993, 0.5026, 0.9995], ["Ga", 0.6648, 0.8332, 0.9994], ["Ga", 0.4969, 0.9984, 1.0], ["Ga", 0.6685, 0.3378, 0.0006], ["Ga", 0.8344, 0.6695, 0.0004], ["Ga", 0.831, 0.169, 0.0002], ["N", 0.1676, 0.6712, 0.0141], ["N", 0.3325, 0.9988, 0.0147], ["N", 0.1679, 0.1692, 0.0141], ["N", 0.3339, 0.5023, 0.0143], ["N", 0.4993, 0.833, 0.0137], ["N", 0.5008, 0.3374, 0.0135], ["N", 0.6658, 0.668, 0.0138], ["N", 0.8321, 0.0012, 0.013], ["N", 0.6631, 0.1669, 0.0135], ["N", 0.8344, 0.5041, 0.0152], ["N", 0.001, 0.8369, 0.0143], ["N", 0.9997, 0.3356, 0.0135], ["Ga", 0.1672, 0.6679, 0.0561], ["Ga", 0.3332, 0.9993, 0.0564], ["Ga", 0.167, 0.167, 0.0563], ["Ga", 0.3339, 0.5007, 0.0562], ["Ga", 0.4999, 0.8332, 0.0559], ["Ga", 0.5004, 0.3345, 0.0559], ["Ga", 0.6665, 0.6668, 0.0559], ["Ga", 0.8328, 0.9998, 0.0558], ["Ga", 0.6657, 0.1665, 0.0559], ["Ga", 0.8335, 0.5009, 0.0566], ["Ga", 0.0004, 0.8336, 0.0563], ["Ga", 0.0, 0.3338, 0.056], ["N", 0.0, 0.5, 0.07], ["N", 0.1667, 0.8333, 0.07], ["N", 0.0, 0.0, 0.07], ["N", 0.1667, 0.3333, 0.07], ["N", 0.3333, 0.6667, 0.07], ["N", 0.3333, 0.1667, 0.07], ["N", 0.5, 0.5, 0.07], ["N", 0.6667, 0.8333, 0.07], ["N", 0.5, 0.0, 0.07], ["N", 0.6667, 0.3333, 0.07], ["N", 0.8333, 0.6667, 0.07], ["N", 0.8333, 0.1667, 0.07], ["Ga", 0.0, 0.5, 0.1123], ["Ga", 0.1667, 0.8333, 0.1123], ["Ga", 0.0, 0.0, 0.1123], ["Ga", 0.1667, 0.3333, 0.1123], ["Ga", 0.3333, 0.6667, 0.1123], ["Ga", 0.3333, 0.1667, 0.1123], ["Ga", 0.5, 0.5, 0.1123], ["Ga", 0.6667, 0.8333, 0.1123], ["Ga", 0.5, 0.0, 0.1123], ["Ga", 0.6667, 0.3333, 0.1123], ["Ga", 0.8333, 0.6667, 0.1123], ["Ga", 0.8333, 0.1667, 0.1123], ["N", 0.1667, 0.6667, 0.1261], ["N", 0.3333, 1.0, 0.1261], ["N", 0.1667, 0.1667, 0.1261], ["N", 0.3333, 0.5, 0.1261], ["N", 0.5, 0.8333, 0.1261], ["N", 0.5, 0.3333, 0.1261], ["N", 0.6667, 0.6667, 0.1261], ["N", 0.8333, 1.0, 0.1261], ["N", 0.6667, 0.1667, 0.1261], ["N", 0.8333, 0.5, 0.1261], ["N", 0.0, 0.8333, 0.1261], ["N", 1.0, 0.3333, 0.1261], ["Ga", 0.1667, 0.6667, 0.1684], ["Ga", 0.3333, 1.0, 0.1684], ["Ga", 0.1667, 0.1667, 0.1684], ["Ga", 0.3333, 0.5, 0.1684], ["Ga", 0.5, 0.8333, 0.1684], ["Ga", 0.5, 0.3333, 0.1684], ["Ga", 0.6667, 0.6667, 0.1684], ["Ga", 0.8333, 1.0, 0.1684], ["Ga", 0.6667, 0.1667, 0.1684], ["Ga", 0.8333, 0.5, 0.1684], ["Ga", 0.0, 0.8333, 0.1684], ["Ga", 1.0, 0.3333, 0.1684], ["N", 0.0, 0.5, 0.1823], ["N", 0.1667, 0.8333, 0.1823], ["N", 0.0, 0.0, 0.1823], ["N", 0.1667, 0.3333, 0.1823], ["N", 0.3333, 0.6667, 0.1823], ["N", 0.3333, 0.1667, 0.1823], ["N", 0.5, 0.5, 0.1823], ["N", 0.6667, 0.8333, 0.1823], ["N", 0.5, 0.0, 0.1823], ["N", 0.6667, 0.3333, 0.1823], ["N", 0.8333, 0.6667, 0.1823], ["N", 0.8333, 0.1667, 0.1823], ["Ga", 0.0, 0.5, 0.2246], ["Ga", 0.1667, 0.8333, 0.2246], ["Ga", 0.0, 0.0, 0.2246], ["Ga", 0.1667, 0.3333, 0.2246], ["Ga", 0.3333, 0.6667, 0.2246], ["Ga", 0.3333, 0.1667, 0.2246], ["Ga", 0.5, 0.5, 0.2246], ["Ga", 0.6667, 0.8333, 0.2246], ["Ga", 0.5, 0.0, 0.2246], ["Ga", 0.6667, 0.3333, 0.2246], ["Ga", 0.8333, 0.6667, 0.2246], ["Ga", 0.8333, 0.1667, 0.2246], ["N", 0.1667, 0.6667, 0.2384], ["N", 0.3333, 1.0, 0.2384], ["N", 0.1667, 0.1667, 0.2384], ["N", 0.3333, 0.5, 0.2384], ["N", 0.5, 0.8333, 0.2384], ["N", 0.5, 0.3333, 0.2384], ["N", 0.6667, 0.6667, 0.2384], ["N", 0.8333, 1.0, 0.2384], ["N", 0.6667, 0.1667, 0.2384], ["N", 0.8333, 0.5, 0.2384], ["N", 0.0, 0.8333, 0.2384], ["N", 1.0, 0.3333, 0.2384], ["H", 0.3333, 1.0, 0.2605], ["H", 0.1667, 0.1667, 0.2605], ["H", 0.3333, 0.5, 0.2605], ["H", 0.5, 0.8333, 0.2605], ["H", 0.6667, 0.6667, 0.2605], ["H", 0.6667, 0.1667, 0.2605], ["H", 0.8333, 0.5, 0.2605], ["H", 0.0, 0.8333, 0.2605], ["H", 1.0, 0.3333, 0.2605], ["Ti", 0.683, 0.5024, 0.8767], ["Ti", 0.0063, 0.4945, 0.8872], ["O", 0.0286, 0.8382, 0.6902], ["O", 0.6347, 0.1792, 0.6964], ["Ti", 0.71, 0.6964, 0.9369], ["Ti", 0.333, 0.8474, 0.7861], ["O", 0.3101, 0.2723, 0.7454], ["O", 0.2603, 0.4149, 0.7758], ["O", 0.1617, 0.8454, 0.9587], ["Ti", 0.8611, 0.6644, 0.6849], ["O", 0.3044, 0.45, 0.8364], ["Ti", 0.8339, 0.492, 0.9384], ["O", 0.8298, 0.0462, 0.6986], ["O", 0.4682, 0.9644, 0.9603], ["N", 0.8497, 0.3649, 0.9119], ["O", 0.5125, 0.9408, 0.8023], ["O", 0.69, 0.0883, 0.7443], ["O", 0.1888, 0.3418, 0.9611], ["Ti", 0.5187, 0.8501, 0.9345], ["O", 0.8066, 0.0697, 0.7891], ["Sn", 0.0224, 0.8224, 0.7724], ["O", 0.5078, 0.3375, 0.8684], ["O", 0.6426, 0.6323, 0.8666], ["O", 0.2823, 0.9638, 0.8015], ["O", 0.1413, 0.6601, 0.863], ["O", 0.4474, 0.4429, 0.6453], ["O", 0.6995, 0.5333, 0.9153], ["O", 0.5164, 0.8988, 0.6945], ["O", 0.8386, 0.1511, 0.6476], ["Ti", 0.1263, 0.1868, 0.935], ["O", 0.1457, 0.1221, 0.6906], ["O", 0.321, 0.8308, 0.9165], ["O", 0.4237, 0.2559, 0.6926], ["O", 0.8478, 0.6617, 0.6471], ["O", 0.2853, 0.1433, 0.6447], ["Ti", 0.013, 0.8742, 0.9354], ["O", 0.705, 0.375, 0.9623], ["N", 0.8414, 0.694, 0.9598], ["O", 0.4312, 0.1214, 0.9074], ["N", 0.8263, 0.7384, 0.8031], ["Ti", 0.8162, 0.1774, 0.9235], ["O", 0.7277, 0.8658, 0.7523], ["O", 0.3243, 0.952, 0.7045], ["Ti", 0.2108, 0.0484, 0.8238], ["O", 0.3105, 0.6496, 0.9601], ["O", 0.2661, 0.59, 0.7373], ["Ti", 0.9108, 0.0469, 0.8178], ["O", 0.0489, 0.7154, 0.8072], ["O", 0.5187, 0.69, 0.798], ["O", 0.2356, 0.1934, 0.8567], ["O", 0.8662, 0.5496, 0.864], ["Ti", 0.3168, 0.3121, 0.6669], ["Ti", 0.1035, 0.2761, 0.8494], ["Sn", 0.5049, 0.3106, 0.7704], ["O", 0.0201, 0.0142, 0.9607], ["O", 0.3494, 0.722, 0.6426], ["Sn", 0.2789, 0.1005, 0.7203], ["O", 0.9479, 0.5561, 0.6959], ["N", 0.8504, 0.73, 0.828], ["O", 0.6496, 0.998, 0.9152], ["O", 0.0345, 0.5021, 0.644], ["Ti", 0.1531, 0.1932, 0.7738], ["O", 0.1578, 0.9043, 0.8541], ["O", 0.4324, 0.8643, 0.7502], ["Ti", 0.6661, 0.9929, 0.6675], ["O", 0.2692, 0.6744, 0.803], ["O", 0.7219, 0.8827, 0.8245], ["Ti", 0.0637, 0.5112, 0.6811], ["O", 0.6561, 0.3383, 0.6459], ["O", 0.4731, 0.6741, 0.9171], ["O", 0.145, 0.2914, 0.6468], ["O", 0.225, 0.6897, 0.6897], ["O", 0.9862, 0.9928, 0.6448], ["O", 0.5661, 0.4914, 0.8171], ["Ti", 0.335, 0.4664, 0.734], ["Ti", 0.3508, 0.5056, 0.9363], ["O", 0.0127, 0.3252, 0.6927], ["Ti", 0.2722, 0.7508, 0.7278], ["Ti", 0.8283, 0.0541, 0.7387], ["Ti", 0.3496, 0.8483, 0.6651], ["O", 0.4481, 0.1273, 0.7452], ["O", 0.4944, 0.5239, 0.9591], ["Ti", 0.6515, 0.6819, 0.8271], ["O", 0.8639, 0.7015, 0.7461], ["N", 0.1677, 0.0392, 0.9159], ["Ti", 0.0267, 0.7162, 0.8444], ["O", 0.2055, 0.87, 0.6457], ["O", 0.5185, 0.0033, 0.6458], ["O", 0.6449, 0.8187, 0.959], ["O", 0.156, 0.5322, 0.9132], ["O", 0.8197, 0.175, 0.9609], ["N", 0.0481, 0.0051, 0.8021], ["O", 0.852, 0.83, 0.9153], ["Ti", 0.5312, 0.0437, 0.7224], ["O", 0.6963, 0.4938, 0.7], ["O", 0.9806, 0.1789, 0.916], ["Ti", 0.7074, 0.7, 0.7334], ["Ti", 0.3215, 0.1973, 0.8942], ["Ti", 0.613, 0.3279, 0.6828], ["Ti", 0.1587, 0.6654, 0.9368], ["Ti", 0.3319, 0.5546, 0.8022], ["O", 0.2988, 0.4172, 0.6972], ["Ti", 0.1165, 0.9731, 0.6638], ["O", 0.3502, 0.1452, 0.9628], ["O", 0.5195, 0.5626, 0.7401], ["O", 0.0125, 0.6621, 0.9156], ["Ti", 0.3401, 0.0155, 0.9384], ["O", 0.6648, 0.8644, 0.6461], ["O", 0.013, 0.1735, 0.7513], ["Sn", 0.327, 0.8504, 0.8704], ["O", 0.0652, 0.2422, 0.8111], ["O", 0.0307, 0.3789, 0.8631], ["N", 0.3417, 0.2266, 0.8049], ["O", 0.0037, 0.5383, 0.9621], ["Ti", 0.411, 0.3554, 0.8354], ["O", 0.9524, 0.104, 0.8553], ["O", 0.1718, 0.7792, 0.7559], ["N", 0.2965, 0.3303, 0.9134], ["Ti", 0.9887, 0.181, 0.6726], ["O", 0.135, 0.0167, 0.7526], ["O", 0.751, 0.7489, 0.698], ["Ti", 0.6394, 0.9019, 0.7893]]}, "definitions": "The barrier for holes is the channel's valence edge less the insulator's, and that for electrons is the insulator's conduction edge less the channel's. By our own rule, the glass's valence edge passes over one filled level for every 20 anions, which in oxides usually puts it 0.2 to 0.7 eV under the highest, and with nitrogen can put it further. Its conduction edge passes over up to as many empty levels that are spread over fewer than ten atoms.", "run_times": ["r²SCAN and HSE06 on the channel's crystal (4 atoms): 11 s on 16 vCPUs (Intel Xeon).", "melt, quench and vibrations of the glass with PET-MAD, 6 runs (107 atoms): 1,695 to 3,002 s each on 4 vCPUs (AMD EPYC).", "r²SCAN relaxation of the glass in the DFT code, 6 runs (107 atoms): 358 to 1,811 s each on 16 vCPUs (Intel Xeon).", "levels of the glass in the DFT code, once with HSE06 and twice with dielectric-dependent PBE0, 6 runs (107 atoms): 450 to 1,489 s each on 16 vCPUs (Intel Xeon).", "melt and quench of the insulator on the channel with PET-MAD, 10 runs (290 atoms): 1,040 to 1,725 s each on 16 vCPUs (AMD EPYC).", "r²SCAN relaxation of the stack in the DFT code, 10 runs (380 atoms): 795 to 1,694 s each on 16 vCPUs (Intel Xeon)."]}